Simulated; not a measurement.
{"formula": "Cr4ZnGeN2", "space_group": "P-6m2", "property": "magnetic ground state among collinear orders", "method": {"name": "r²SCAN", "program": "dft", "known_error": "On metals of V to Ni other than oxides and halides in our tests, it told rightly whether a magnet has a net moment or is an antiferromagnet in 82 of 96, made strong magnets' net moments 14% too large on average, and gave moments to 13 of 22 that have no magnetic order. Its competing phases and elements may have used any of our builds. Put on one zero, their energies agreed within 0.13 meV per atom in nine of ten, but about one magnetic run in fifty ended in another state."}, "notes": ["The moments are spins alone, and a site's is that within a sphere whose radius is about 0.4 of its atom's shortest bond.", "A label such as Cr1 counts that element's sites, in the structure's order.", "Plain r²SCAN's moments in the antiferromagnetic metals that we tested were about right where the measured ones are large, but 1 to 2 μB too high where those are about 2 μB or less. Plain r²SCAN also gives moments, small or large, to many metals that have no magnetic order."], "caution": "Some of these results are doubtful; see the notes after them.", "structure": {"cell": {"a": 2.901, "c": 12.865}, "sites": [["Cr", "2g", 0, 0, 0.3465], ["Cr", "2h", "1/3", "2/3", 0.1671], ["Zn", "1a", 0, 0, 0], ["Ge", "1d", "1/3", "2/3", 0.5], ["N", "2i", "2/3", "1/3", 0.255]], "relaxed_in": "r²SCAN", "starting_structure": "a calculated one from the Open Quantum Materials Database"}, "values": {"magnetic_order": "antiferromagnetic", "kind_of_order_is_decided_in_this_method": true, "net_moment_μB_per_formula_unit": 0.0, "site_moments_μB": {"Cr1": [2.23, -2.23], "Cr2": [2.27, -2.27], "Ge": [0.06, -0.06], "N": [0.03, -0.03]}, "list_of_orders": [{"order": "spins opposed in 2/3 of the Cr1–Cr2 pairs at 2.81 Å, none of the Cr1–Cr1 pairs at 3.93 Å, none of the Cr1–Cr2 pairs at 4.04 Å and none of the Cr2–Cr2 pairs at 4.26 Å", "energy_meV_per_magnetic_atom": -114}, {"order": "the ground state's order (spins opposed in 1/3 of the Cr1–Cr2 pairs at 2.81 Å, none of the Cr1–Cr1 pairs at 3.93 Å, all of the Cr1–Cr2 pairs at 4.04 Å and none of the Cr2–Cr2 pairs at 4.26 Å)", "energy_meV_per_magnetic_atom": -108}, {"order": "spins opposed in 2/3 of the Cr1–Cr2 pairs at 2.81 Å, none of the Cr1–Cr1 pairs at 3.93 Å, none of the Cr1–Cr2 pairs at 4.04 Å and all of the Cr2–Cr2 pairs at 4.26 Å", "energy_meV_per_magnetic_atom": -86}, {"order": "parallel spins", "energy_meV_per_magnetic_atom": 0}]}, "ground_state": {"method": "r²SCAN", "program": "dft", "energy_above_hull_meV_per_atom": 102}, "notes_on_the_results": {"notes": ["By their coarse meshes of k-points, the list's energies can be several meV off.", "Spins are opposed in 1/3 of the Cr1–Cr2 pairs at 2.85 Å and in 2/3 of the Cr1–Cr1 pairs at 2.90 Å. The pairs that N bridges at over 140° are Cr–N–Cr at 4.07 Å (179°), all opposed.", "This is the lowest state found from 24 collinear starts. The list's distances and energies, per Cr, are from rougher runs with fewer k-points, on the structure relaxed from parallel spins. With the two compared states relaxed and with the full k-points, this state lies 153 meV per Cr below parallel spins. The order that is lowest in the list ends 26 meV per Cr above this one. The list leaves out further states, from −77 up.", "In its magnetic order, a distortion strains the crystal by up to 2.3% and shifts atoms by up to 0.10 Å, which is averaged out in the structure that is given. Before that averaging, Cr2 has 3 N (2 at 1.99 and 1 at 2.10 Å); Cr1 has 3 N (1 at 2.02 and 2 at 2.06 Å)."]}}